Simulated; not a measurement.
{"formula": "LiPd2In", "space_group": "I4/mmm", "property": "orbital make-up of the electronic states", "method": {"name": "r²SCAN, with Löwdin's projections of the states", "program": "our DFT code", "known_error": "In our tests on 61 crystals, our DFT code and VASP agreed within 0.05 eV on a centre and 1 point on a share nine times in ten, but another choice of orbitals often changes a share by 10 to 60% of itself, and typically moves a centre by 0.1 eV, or by 0.3 for an early metal's d and 0.7 for a metal's p."}, "notes": ["Our DFT code projects the states on free atoms' orbitals, made orthogonal by Löwdin's method, and our own script averages over energy, so counts and shares are approximate.", "A shell's centre is the mean energy of the middle 80% of its filled states, over all its element's atoms, and its marks are the means around their 10% and 90% points. Its count includes its share of the bonds, so a formally empty shell has one too.", "Energies are from the Fermi level, and states are counted down to −12 eV, or −17 for In 5s and In 5p. A shell may have gaps between its marks, so its centre is a mean and needn't be a level. Weight in a distant band can pull a mark far out, and the centre too.", "Densities of states are of both spins, and are converged to about 5%, except beside narrow peaks and in dips. Those at the Fermi level are averaged over about 0.1 eV, so beside a steep edge they take in its tail.", "The rest of the states lies in shells that aren't named, such as most elements' outer s, or in no orbital, as between the atoms. Most metals' empty p shells aren't projected on, so their neighbours' counts and shares take in part of that weight.", "These states are calculated without spin–orbit coupling, which would split In 5p."], "caution": "The crystal's structure or ground state is in some doubt; see the notes after the results.", "structure": {"cell": {"a": 4.18, "c": 7.095}, "sites": [["Li", "2a", 0, 0, 0], ["Pd", "4d", 0, 0.5, 0.25], ["In", "2b", 0, 0, 0.5]], "relaxed_in": "r²SCAN", "starting_structure": "a calculated one from the Open Quantum Materials Database"}, "values": {"filled_shells": {"Pd 4d": {"electrons_per_atom": 9.4, "centre_eV": -3.0, "lower_mark_eV": -4.3, "upper_mark_eV": -1.8}, "In 5s": {"electrons_per_atom": 1.2, "centre_eV": -6.1, "lower_mark_eV": -7.7, "upper_mark_eV": -1.4}, "In 5p": {"electrons_per_atom": 2.2, "centre_eV": -3.15, "lower_mark_eV": -5.1, "upper_mark_eV": -0.5}}, "states_at_the_fermi_level_per_eV_per_atom": 0.23, "mean_states_per_eV_per_atom_in_ranges_from_the_fermi_level": {"−1.5 to 0 eV": 0.31, "−0.3 to 0 eV": 0.23, "0 to 0.3 eV": 0.23, "0 to 1.5 eV": 0.31}, "shares_at_the_fermi_level_percent": {"In 5p": 47, "Pd 4d": 27, "In 5s": 7, "the rest": 19}, "states_at_the_fermi_level_per_eV_per_atom_of_its_element": {"Pd 4d": 0.12, "In 5s": 0.063, "In 5p": 0.43}}, "ground_state": {"method": "r²SCAN", "program": "our DFT code", "energy_above_hull_meV_per_atom": 0, "magnetic_order": "none"}, "notes_on_the_results": {"notes": ["Within 1.5 eV of the Fermi level the density of states, per eV and atom and averaged over about 0.1 eV, is highest (0.48) at the lower end of that range. Within 1.5 eV of the Fermi level it is lowest (0.23) at the Fermi level.", "The remaining notes are on the crystal's structure and ground state.", "Learned potentials relaxed some other structures of this formula and put them higher, and DFT didn't calculate them, so one may still be lower."]}, "run_times": {"this_property": ["Our DFT code, r²SCAN single point with density of states (4 atoms, 10×10×10 k-mesh, 19×19×19 k-mesh for the density of states): 43 s on 4 vCPUs (Intel Xeon)."]}}